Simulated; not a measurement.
{"film": "amorphous TiSi₂O₆", "gas": "He", "method": "Plane-wave PAW DFT in VASP 6.6.1, at Γ, in fixed periodic cells with one neutral molecule or atom of the gas. The learned potential PET-MAD-S 1.6, with D3, proposed the sites and paths, and chose the optimiser's steps. Any structure here was then relaxed on r²SCAN+rVV10's own forces, with a cutoff of 400 eV and VASP's standard PAW datasets for most non-metals. Those settings also gave the vibrations, and leave multiple bonds such as N₂'s about 1% too long. Energies are single points at those structures, with more accurate datasets and a cutoff of 600 eV, in r²SCAN+rVV10, rev-vdW-DF2, PBE0-D3(BJ) and r²SCAN. The last lacks long-range dispersion, and any of them may prefer another site or path than the first's. Spin is assumed to be absent. Energies have no zero-point or thermal term, unless they say so.", "cells": "The film is modelled by 5 periodic cells, with no surface, which were chosen from 8 for a low energy and a wide gap. They were quenched from the melt, with springs to keep hot anions from pairing: 3 by the learned potential NEP89, under 1 GPa, at a median of about 10 K/ps and 2 by the learned potential PET-MAD-S 1.6 at a median of about 300 K/ps. The learned potential PET-MAD-S 1.6 then annealed each briefly and kept whichever of 210 or more local disturbances lowered it, and r²SCAN+rVV10 relaxed it to zero stress. This case tried 5 of them, with their atoms relaxed again in VASP.", "check_against_measurements": "This case has no verdict of its own. r²SCAN+rVV10's medians, with zero-point energy, were compared with measurements by marks that were set beforehand. Plain, melt-quenched amorphous SiO₂ passes, against silica glass. For He, Ne, H₂, O₂, Ar and N₂ the barriers to diffusion are off by 0.11 eV (14%) on average, and the permeabilities, at 200 to 1,000 °C, by a factor of 5. With Kr too, the permeabilities' activation energies are off by 0.16 eV (19%). Ar's barriers are too high, and O₂'s and N₂'s too low. SiO₂ of ordinary density that was built by bond switching is too open: its permeabilities are about 30 times too high, and their activation energies just miss their mark of 25%. A looser set of four barriers to diffusion, whose real films may differ from these cells, is off by 44%, and misses its mark of 35%. He's in amorphous ZrSiO₄ is within 1%, and water's is too low by under 10% in SiO₂ and by about a quarter in porous SiCOH, but H₂'s in hydrogenated carbon is six times too high. Against membranes that probably have pores or defects, with no mark, the activation energies of He and H₂ in SiC:H are six to eight times too high, and in the most methylated SiCOH, He's is about 20% too high and CO₂'s a third of the measured one. So a deposited film may pass a gas far more easily than these cells do.", "known_errors": "These are of the barrier to permeation in r²SCAN+rVV10, with percentages of the values' mean size. A case's cells scatter by 0.42 eV (37%) on average, as a standard deviation, so a median of five is itself rough. In cells of 22 films, nearly all of light elements, eight k-points or single points in a second code (our DFT code) each moved it by under 0.01 eV (under 1%) on average. Relaxing at the final settings moved it by 0.02 eV (1%), mostly through one cell that fell by a fifth. In the learned potential, eight copies of the cell with one molecule lowered it by 0.04 eV (3%) on average, and by up to 0.12 eV, in the 20 that converged. A harder search from another seed gave the same value, to 0.03 eV, in 24 of 28 cells, a lower one in two, a higher one in one, and no path in one. ", "film_alone": {"atoms_in_a_cell": {"O": 72, "Si": 24, "Ti": 12}, "density_g_per_cm3": 2.49, "median_gap_at_Γ_eV": {"r²SCAN+rVV10": 3.71, "rev-vdW-DF2": 3.31, "PBE0-D3(BJ)": 5.78, "r²SCAN": 3.71}}, "definitions": "A cell's path is the lowest that was found on which the gas can go on without end, in any one direction, through the periodic film. A window is a narrow place between two voids, and a top is a maximum of the energy along a path. The barrier to permeation is the highest top's energy minus the free gas's, and is negative where the whole path lies below that. The barrier to diffusion is that top's energy minus the cell's lowest site's, for a gas that has come to equilibrium among the sites. The gas has to stay whole, with no new covalent bond, though it may bind to a metal's ion, and H₂O, NH₃, HF and H₂ to any cation. Nothing here includes pinholes, cracks, grain boundaries, pores wider than a cell or transport after a reaction, any of which can carry far more in a real film. The potential searched the windows, dropping any hop in which the gas reacts, and it alone shows that a path joins up. DFT converged those of its tops that could be the highest, and their rivals, and then relaxed to both sides of the highest. A ring is a loop of the film's bonds at that top. The gas is followed in straight lines from the top to the minima on both sides, and may cross the smallest ring well before or after the top, which counts only if that ring is still whole. A larger ring is also named if one was found around the gas at the top. A top's lowest vibration is taken for the one along the path, and is left out. The gas's vibrations are harmonic, with the film held. One whose force constant is negative or under 0.05 eV/Å² is listed as soft, and is raised to that wherever it's used. The film's strain energy is that of its atoms as they stand, with the gas taken away, minus the relaxed film's. Two of the film's atoms count as bonded up to 0.33 Å beyond their covalent radii's sum, but not a metal to a metal, Si or Ge, nor two cations that only share an edge. A bond is listed as broken or made only if their distance also changes by more than 0.5 Å.", "cells_with_a_value": 5, "median_barrier_to_permeation_eV": {"r²SCAN+rVV10": 0.25, "rev-vdW-DF2": 0.32, "PBE0-D3(BJ)": 0.25, "r²SCAN": 0.3}, "methods_with_dispersion_agree_on_that": {"on_the_sign": true, "spread_eV": 0.07, "as_a_percent_of_r²SCAN+rVV10's": 28}, "median_barrier_to_diffusion_eV": {"r²SCAN+rVV10": 0.3, "rev-vdW-DF2": 0.37, "PBE0-D3(BJ)": 0.3, "r²SCAN": 0.3}, "r²SCAN+rVV10's_medians_with_the_gas's_zero-point_energy_eV": {"permeation": 0.3, "diffusion": 0.32}, "rough_permeability": {"about": "By transition-state theory at each cell's highest top alone: (kT/h) × (q_top/q_gas) × exp(−E/kT) × L²/(3V) ÷ RT. E is the barrier to permeation with no zero-point energy, L the path's repeat and V the cell's volume. q_top is the partition function of the gas's vibrations there, less the lowest, and q_gas the free ideal gas's in a unit volume, both from the bottoms of their wells. Every method takes r²SCAN+rVV10's vibrations. For a dilute gas, the flux through a film is this times the difference in pressure, divided by the thickness. It leaves out other paths and tops, tunnelling, the film's own motion and any change in the film on heating. It's therefore uncertain by a power of ten at best, and by many where the barrier is high, the film is cold or the cells differ.", "median_log10_of_mol_per_m_s_Pa": {"25 °C": {"r²SCAN+rVV10": -17.8, "rev-vdW-DF2": -18.9, "PBE0-D3(BJ)": -17.7, "r²SCAN": -18.6}, "200 °C": {"r²SCAN+rVV10": -16.1, "rev-vdW-DF2": -16.7, "PBE0-D3(BJ)": -16.0, "r²SCAN": -16.5}, "400 °C": {"r²SCAN+rVV10": -15.1, "rev-vdW-DF2": -15.6, "PBE0-D3(BJ)": -15.1, "r²SCAN": -15.5}, "900 °C": {"r²SCAN+rVV10": -14.2, "rev-vdW-DF2": -14.5, "PBE0-D3(BJ)": -14.2, "r²SCAN": -14.4}}, "r²SCAN+rVV10's_in_each_cell": {"25 °C": [-17.8, -17.8, -17.6, -18.2, -17.3], "200 °C": [-16.1, -16.1, -15.9, -16.4, -15.8], "400 °C": [-15.1, -15.2, -15.0, -15.4, -15.0], "900 °C": [-14.2, -14.2, -14.1, -14.4, -14.1]}}, "by_cell": {"cell 1": {"search": "The potential tried 74 windows and relaxed 29 hops among 26 sites, in 13,159 force calls. The path repeats after 11.4 Å. DFT was run at 2 of its 6 tops, and at 5 of rival paths.", "highest_top": {"energy_above_the_free_gas_eV": {"r²SCAN+rVV10": 0.26, "rev-vdW-DF2": 0.32, "PBE0-D3(BJ)": 0.25, "r²SCAN": 0.3}, "r²SCAN+rVV10": {"it_is": "a converged saddle", "zero-point_energy_above_the_free_gas's_eV": 0.04, "gas's_wavenumbers_per_cm": [210, 460], "nearest_contacts_Å": "He···O 2.32, He···O 2.36, He···O 2.60, He···O 2.67, He···Si 2.80, He···Si 2.82", "gas's_Bader_charge": -0.02, "from_its_centre_to_the_untouched_film's_nearest_atom_Å": 2.0, "film's_largest_move_Å": "O 0.35", "film's_strain_energy_eV": 0.09, "film's_bonds_changed": "none", "film's_atoms_within_4_Å_of_that_centre": "O -1.50 1.77 -0.08; O 1.42 -1.86 0.34; O 2.55 0.43 0.19; O -0.85 -2.10 -1.40; Si -2.21 1.07 -1.34; Si 2.28 -0.93 1.38; O 1.66 0.37 2.31; O -2.78 -0.36 -0.87; O -1.19 0.88 -2.59; O 0.53 2.87 1.14; Ti 0.54 -3.02 -0.69; Si -2.40 -1.92 -0.89; Ti 2.09 2.09 1.49; Si -0.93 3.16 0.49; O -2.52 -2.54 0.60; O 1.76 -1.88 2.81; O -0.76 -0.88 3.66; O 1.57 2.93 -2.10"}}, "barrier_to_diffusion_eV": {"r²SCAN+rVV10": 0.31, "rev-vdW-DF2": 0.38, "PBE0-D3(BJ)": 0.31, "r²SCAN": 0.31}, "the_step_across_that_top_in_r²SCAN+rVV10": {"gas's_move_Å": 3.8, "film's_largest_move_Å": 0.1, "smallest_ring_found_that_the_gas_passes_through": "Ti₂Si₄O₆", "top_above_the_minima_on_its_two_sides,_at_the_relaxations'_settings_eV": [0.19, 0.2]}}, "cell 2": {"search": "The potential tried 73 windows and relaxed 26 hops among 24 sites, in 9,121 force calls. The path repeats after 11.8 Å. DFT was run at 2 of its 5 tops, and at 4 of rival paths.", "highest_top": {"energy_above_the_free_gas_eV": {"r²SCAN+rVV10": 0.25, "rev-vdW-DF2": 0.28, "PBE0-D3(BJ)": 0.25, "r²SCAN": 0.3}, "r²SCAN+rVV10": {"it_is": "a converged saddle", "zero-point_energy_above_the_free_gas's_eV": 0.04, "gas's_wavenumbers_per_cm": [230, 460], "nearest_contacts_Å": "He···O 2.25, He···O 2.42, He···O 2.48, He···O 2.64, He···Si 2.66, He···Si 3.17", "gas's_Bader_charge": -0.02, "from_its_centre_to_the_untouched_film's_nearest_atom_Å": 2.07, "film's_largest_move_Å": "O 0.28", "film's_strain_energy_eV": 0.07, "film's_bonds_changed": "none", "film's_atoms_within_4_Å_of_that_centre": "O -1.51 -0.61 1.55; O 1.66 1.72 -0.32; O 1.16 -0.33 -2.17; O -0.85 -1.87 -1.65; Si 2.24 0.55 -1.32; Si 0.28 -1.52 -2.77; O 3.15 -0.55 -0.57; Ti -3.17 -0.97 0.98; Ti -1.43 -0.06 3.24; Si -2.43 -1.76 -1.97; O -0.48 1.49 3.24; O -3.28 -1.77 -0.61; O -1.58 3.13 1.42; Ti 1.53 3.55 -0.17; O -2.67 -0.43 -2.86; Si -0.49 2.98 2.62"}}, "barrier_to_diffusion_eV": {"r²SCAN+rVV10": 0.3, "rev-vdW-DF2": 0.33, "PBE0-D3(BJ)": 0.3, "r²SCAN": 0.3}, "the_step_across_that_top_in_r²SCAN+rVV10": {"gas's_move_Å": 4.4, "film's_largest_move_Å": 0.0, "smallest_ring_found_that_the_gas_passes_through": "Ti₃Si₄O₇", "top_above_the_minima_on_its_two_sides,_at_the_relaxations'_settings_eV": [0.29, 0.28]}}, "cell 3": {"search": "The potential tried 73 windows and relaxed 30 hops among 21 sites, in 13,022 force calls. The path repeats after 16.3 Å. DFT was run at 3 of its 6 tops, and at 1 of rival paths.", "highest_top": {"energy_above_the_free_gas_eV": {"r²SCAN+rVV10": 0.25, "rev-vdW-DF2": 0.3, "PBE0-D3(BJ)": 0.26, "r²SCAN": 0.3}, "r²SCAN+rVV10": {"it_is": "a converged saddle", "zero-point_energy_above_the_free_gas's_eV": 0.05, "gas's_wavenumbers_per_cm": [370, 410], "nearest_contacts_Å": "He···O 2.40, He···O 2.46, He···O 2.48, He···O 2.50, He···O 2.59, He···Si 2.75", "gas's_Bader_charge": -0.03, "from_its_centre_to_the_untouched_film's_nearest_atom_Å": 2.26, "film's_largest_move_Å": "O 0.14", "film's_strain_energy_eV": 0.03, "film's_bonds_changed": "none", "film's_atoms_within_4_Å_of_that_centre": "O 0.18 2.38 -0.18; O -0.75 0.03 -2.34; O 0.72 -1.61 1.74; O -0.86 -2.33 -0.25; O 0.87 1.13 2.16; Si 1.60 -0.32 2.22; Ti -0.95 -1.70 -1.96; O 2.51 1.16 -0.85; Si -0.48 -2.60 1.30; Si 1.44 2.32 -1.23; Ti -0.17 2.54 1.58; O 2.91 -0.29 1.29; O -1.81 1.96 2.17; O 0.89 2.18 -2.75; Si 3.64 0.68 0.22; O -1.73 -2.39 2.29"}}, "barrier_to_diffusion_eV": {"r²SCAN+rVV10": 0.29, "rev-vdW-DF2": 0.34, "PBE0-D3(BJ)": 0.3, "r²SCAN": 0.29}, "the_step_across_that_top_in_r²SCAN+rVV10": {"gas's_move_Å": 5.1, "film's_largest_move_Å": 0.1, "smallest_ring_found_that_the_gas_passes_through": "Ti₃Si₃O₆", "top_above_the_minima_on_its_two_sides,_at_the_relaxations'_settings_eV": [0.29, 0.22]}}, "cell 4": {"search": "The potential tried 72 windows and relaxed 24 hops among 24 sites, in 10,595 force calls. The path repeats after 11.8 Å. DFT was run at 1 of its 5 tops, and at 0 of rival paths.", "highest_top": {"energy_above_the_free_gas_eV": {"r²SCAN+rVV10": 0.27, "rev-vdW-DF2": 0.33, "PBE0-D3(BJ)": 0.26, "r²SCAN": 0.32}, "r²SCAN+rVV10": {"it_is": "a converged saddle", "zero-point_energy_above_the_free_gas's_eV": 0.05, "gas's_wavenumbers_per_cm": [380, 410], "nearest_contacts_Å": "He···O 2.38, He···O 2.39, He···O 2.44, He···O 2.52, He···O 2.56, He···Ti 2.88", "gas's_Bader_charge": -0.02, "from_its_centre_to_the_untouched_film's_nearest_atom_Å": 2.24, "film's_largest_move_Å": "O 0.16", "film's_strain_energy_eV": 0.05, "film's_bonds_changed": "none", "film's_atoms_within_4_Å_of_that_centre": "O -2.07 -0.55 1.04; O -0.05 -1.81 -1.56; O 1.00 2.23 -0.03; O 2.33 -0.17 -0.95; O -0.30 0.95 2.35; Ti 1.47 -1.05 -2.24; Si -1.50 -0.11 2.48; Ti 0.16 2.49 1.51; Ti 2.64 1.61 -0.44; Si -3.23 -0.99 0.01; O -2.66 -1.61 -1.34; O 3.00 0.85 1.43; Si -1.47 -2.14 -2.27; O 0.66 0.08 -3.42; O -1.43 3.23 1.06; O -1.00 -1.46 3.26; O 1.74 -0.84 3.21; Si 3.05 -0.50 2.33"}}, "barrier_to_diffusion_eV": {"r²SCAN+rVV10": 0.31, "rev-vdW-DF2": 0.39, "PBE0-D3(BJ)": 0.33, "r²SCAN": 0.33}, "the_step_across_that_top_in_r²SCAN+rVV10": {"gas's_move_Å": 6.4, "film's_largest_move_Å": 0.0, "smallest_ring_found_that_the_gas_passes_through": "Ti₃Si₃O₆", "top_above_the_minima_on_its_two_sides,_at_the_relaxations'_settings_eV": [0.31, 0.3]}}, "cell 5": {"search": "The potential tried 71 windows and relaxed 15 hops among 23 sites, in 5,295 force calls. The path repeats after 11.8 Å. DFT was run at 1 of its 3 tops, and at 0 of rival paths.", "highest_top": {"energy_above_the_free_gas_eV": {"r²SCAN+rVV10": 0.22, "rev-vdW-DF2": 0.32, "PBE0-D3(BJ)": 0.24, "r²SCAN": 0.28}, "r²SCAN+rVV10": {"it_is": "a converged saddle", "zero-point_energy_above_the_free_gas's_eV": 0.04, "gas's_wavenumbers_per_cm": [290, 390], "nearest_contacts_Å": "He···O 2.40, He···O 2.44, He···O 2.52, He···O 2.61, He···O 2.76, He···Si 2.88", "gas's_Bader_charge": -0.02, "from_its_centre_to_the_untouched_film's_nearest_atom_Å": 1.73, "film's_largest_move_Å": "O 0.97", "film's_strain_energy_eV": 0.08, "film's_bonds_changed": "none", "film's_atoms_within_4_Å_of_that_centre": "O -0.69 -1.87 -1.33; O 1.05 2.18 -0.36; O -0.81 -0.79 2.25; O 0.76 1.25 2.16; O 0.06 1.13 -2.52; Si 1.42 1.68 -1.85; Si 1.38 2.37 1.20; O 0.20 -2.91 0.90; Si 0.30 -2.98 -0.70; Si -0.43 0.57 3.01; Si -2.31 -1.75 -1.26; O 2.57 0.56 -1.82; O -2.79 -0.20 -1.59; Si -0.48 -2.39 2.27; O 1.84 -2.72 -1.08; O -2.92 -2.41 0.06; O -1.70 1.57 3.15"}}, "barrier_to_diffusion_eV": {"r²SCAN+rVV10": 0.26, "rev-vdW-DF2": 0.37, "PBE0-D3(BJ)": 0.29, "r²SCAN": 0.28}, "the_step_across_that_top_in_r²SCAN+rVV10": {"gas's_move_Å": 6.3, "film's_largest_move_Å": 0.1, "smallest_ring_found_that_the_gas_passes_through": "Si₇O₇", "larger_ring_found_around_the_gas_at_the_top": "TiSi₇O₈", "top_above_the_minima_on_its_two_sides,_at_the_relaxations'_settings_eV": [0.27, 0.26]}}}, "notes_on_the_results": {"doubts": ["At cell 1's lowest site, the film has settled 0.05 eV below its first form, even with the gas taken out, so that energy counts from the settled film.", "At cell 3's lowest site, the film has settled 0.09 eV below its first form, even with the gas taken out, so that energy counts from the settled film."]}, "run_times": ["r²SCAN+rVV10 relaxation and vibrations of the free gas, in VASP (1 atoms): 45 s on 16 vCPUs (AMD EPYC).", "single points in r²SCAN+rVV10, then rev-vdW-DF2, then r²SCAN, then PBE0-D3(BJ), in VASP, 18 runs (1 to 109 atoms): 185 to 4,808 s each on 16 vCPUs (AMD EPYC, Intel Xeon).", "r²SCAN+rVV10 relaxation of the film alone, in VASP, 13 runs (108 atoms): 273 to 4,724 s each on 16 vCPUs (AMD EPYC, Intel Xeon).", "the search for sites and paths with the learned potential PET-MAD-S 1.6, 5 runs (109 atoms): 539 to 2,326 s each on 16 vCPUs (AMD EPYC, Intel Xeon).", "r²SCAN+rVV10 relaxation of the gas at a site, in VASP, 20 runs (109 atoms): 244 to 1,068 s each on 16 vCPUs (AMD EPYC, Intel Xeon).", "r²SCAN+rVV10 search for the saddle at a top, in VASP, 19 runs (109 atoms): 453 to 1,078 s each on 16 vCPUs (AMD EPYC, Intel Xeon).", "r²SCAN+rVV10 relaxations from both sides of the highest top, in VASP, 5 runs (109 atoms): 1,703 to 2,379 s each on 16 vCPUs (AMD EPYC, Intel Xeon).", "single points in r²SCAN+rVV10, in VASP, 10 runs (108 atoms): 390 to 631 s each on 16 vCPUs (AMD EPYC, Intel Xeon).", "r²SCAN+rVV10 vibrations of the gas in the held film, in VASP, 10 runs (109 atoms): 510 to 725 s each on 16 vCPUs (AMD EPYC, Intel Xeon)."]}